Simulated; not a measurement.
{"material": "amorphous Si₇₄Ti₁₅B₁₁ oxide", "family": "silicate glasses and oxynitrides", "design": {"base": "Si", "second": "Ti", "second_percent": 15, "third": "B", "third_percent": 11, "fourth": null, "fourth_percent": 0, "nitrogen": 0}, "nominal_atomic_percent": {"B": 3.74, "O": 66.04, "Si": 25.13, "Ti": 5.09}, "method": "The learned potential PET-MAD-S 1.6 cooled 6 melts of about 100 atoms (starting temperature 4300 to 4500 K) at 120 K/ps, with its pressure corrected to DFT's, to 45% of their starting temperature, and then to 300 K in a few ps. r²SCAN+rVV10 then relaxed each glass's atoms and volume at 0 K. Springs kept the hot anions from pairing. So fast a quench leaves more disorder than a real glass has, and the composition may really crystallise or unmix. VASP then calculated the cells in r²SCAN+rVV10 at one k-point, without spin. A cell counts as relaxed if no force is over 0.15 eV/Å. A learned potential proposes how the ions follow a strain or a field, and directions in which it slides are pinned. That can leave one cell's modulus a fifth too high. The moduli are Voigt's averages, an upper bound. Neighbours are counted within 1.32 times the cation's usual distance to its three nearest anions, and their means are over the cations. The mean bond length averages each kind of bond's median. The formation energy is from the elements' crystals and molecules, whose runs had their own cutoff and k-meshes, with no correction. The electrons' responses are plain r²SCAN's. The spectrum is of independent electrons on a finer mesh, with the empty bands raised by HSE06's shift. Tauc's line is fitted where α is 30,000 to 200,000 per cm, and no gap is given where it ends well below the cells' lowest transitions. The index is at 633 nm, from ε∞ in a finite field, with that spectrum's dispersion.", "check_against_measurements": {"summary": "Against measurements on dense films and bulk glasses of oxides and oxynitrides, this method's mean error, and its root-mean-square error in a change, were: density 1% low and 5% (45 cases); Young's modulus 18% low and 21% (29 cases); index 1% high and 3% (34 cases); dielectric constant κ 3% low and 37% (76 cases); Tauc gap 13% low and 23% (31 cases, and 1 with no value). Over amorphous materials of all sorts, they were 1% high and 2% for 50 bond lengths, and 1% high and 13% for 53 coordination numbers. No formation energy or thermal conductivity was compared.", "properties": {"density": {"bar": "met", "least_change_taken_as_resolved": "12%"}, "Young's modulus": {"bar": "missed, with an error in a change of 21% (23% among films), against a bar of 11% and 64% for predicting no change", "least_change_taken_as_resolved": "26%"}, "refractive index": {"bar": "missed, with an error in a change of 4.1% among films, against a bar of 3.5% and 19% for predicting no change", "least_change_taken_as_resolved": "7%"}, "dielectric constant κ": {"bar": "missed, with an error in a change of 37% (45% among films), against a bar of 15% and 90% for predicting no change", "least_change_taken_as_resolved": "57%"}, "Tauc gap": {"bar": "missed, with an error in a change of 23%, against a bar of 9% and 39% for predicting no change", "least_change_taken_as_resolved": "26%"}, "mean bond length": {"bar": "missed, with an error in a change of 2.7% among films, against a bar of 2% and 22% for predicting no change", "least_change_taken_as_resolved": "4%"}, "mean coordination number": {"bar": "missed, with an error in a change of 13% (15% among films), against a bar of 10% and 69% for predicting no change", "least_change_taken_as_resolved": "17%"}}}, "density_g_per_cm3": {"mean": 2.325, "standard_error": 0.038, "cells": 6}, "youngs_modulus_gpa": {"mean": 56.442, "standard_error": 3.819, "cells": 6}, "refractive_index": {"mean": 1.562, "standard_error": 0.014, "cells": 4}, "static_dielectric_constant": {"mean": 4.736, "standard_error": 0.221, "cells": 4}, "tauc_gap_ev": {"mean": 4.772, "standard_error": 0.381, "cells": 4}, "mean_coordination": {"mean": 3.971, "standard_error": 0.026, "cells": 6}, "mean_bond_length_angstrom": {"mean": 1.633, "standard_error": 0.004, "cells": 6}, "formation_energy_ev_per_atom": {"mean": -2.967, "standard_error": 0.005, "cells": 6}, "reuss_lower_bound_on_youngs_modulus_gpa": 48.932, "neighbours": {"B": {"O": {"number": 3.045, "median_distance_angstrom": 1.368}}, "O": {"B": {"number": 0.169, "median_distance_angstrom": 1.368}, "Si": {"number": 1.524, "median_distance_angstrom": 1.619}, "Ti": {"number": 0.348, "median_distance_angstrom": 1.825}}, "Si": {"O": {"number": 4.007, "median_distance_angstrom": 1.619}}, "Ti": {"O": {"number": 4.452, "median_distance_angstrom": 1.825}}}, "spectrum": {"note": "Near and below the gap it includes the defect states that so fast a quench leaves.", "photon_energy_ev": [3.8, 4.3, 4.8, 5.3, 5.8, 6.3, 6.8, 7.3, 7.8], "epsilon_2": [0.0, 0.0, 0.002, 0.166, 0.412, 0.919, 0.977, 1.004, 0.97]}, "notes_on_the_results": {"remarks": ["HSE06's highest filled and lowest empty levels at Γ, which may be a defect's, lie 4.62, 5.52, 4.78, 5.27 eV apart in the cells. It puts the six levels on each side of the gap 1.35 eV further apart, on average, than r²SCAN does.", "Tauc's line is fitted to the cells' mean r²SCAN spectrum of independent electrons, raised by that much, where α is 30,000 to 200,000 cm⁻¹. α first reaches 10,000 cm⁻¹ at 5.25 eV and 100,000 cm⁻¹ at 6.00 eV.", "The cells' own indices are 1.578, 1.526, 1.557, 1.588, and those cells' mean density is 2.357 g/cm³."]}, "run_times": ["melt and quench on the learned potential PET-MAD-S 1.6 (with VASP's single points, to correct its pressure), 6 runs (100 to 101 atoms): 5,429 to 6,992 s each on 4 vCPUs (AMD EPYC).", "r²SCAN+rVV10 relaxation in VASP, 6 runs (100 to 101 atoms): 434 to 1,017 s each on 16 vCPUs (AMD EPYC, Intel Xeon).", "r²SCAN response to a field in VASP, 4 runs (100 atoms): 1,118 to 1,840 s each on 16 vCPUs (AMD EPYC, Intel Xeon).", "r²SCAN response to a field in VASP (again, by damped steps, as the Born charges had missed their sum rule), 2 runs (100 atoms): 2,471 to 2,937 s each on 16 vCPUs (AMD EPYC).", "r²SCAN+rVV10 force constants in VASP, 4 runs (100 atoms): 482 to 1,078 s each on 16 vCPUs (AMD EPYC, Intel Xeon).", "r²SCAN+rVV10 elastic constants in VASP, 6 runs (100 to 101 atoms): 1,138 to 1,689 s each on 16 vCPUs (AMD EPYC, Intel Xeon).", "HSE06 levels in VASP, 4 runs (100 atoms): 153 to 273 s each on 16 vCPUs (AMD EPYC, Intel Xeon).", "r²SCAN optical spectrum in VASP, 4 runs (100 atoms): 602 to 825 s each on 16 vCPUs (AMD EPYC)."]}